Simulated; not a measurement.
{"formula": "Hf2Cu2Sn", "space_group": "P4/mbm", "property": "orbital make-up of the electronic states", "method": {"name": "r²SCAN, with Löwdin's projections of the states", "program": "our DFT code", "known_error": "In our tests on 61 crystals, our DFT code and VASP agreed within 0.05 eV on a centre and 1 point on a share nine times in ten, but another choice of orbitals often changes a share by 10 to 60% of itself, and typically moves a centre by 0.1 eV, or by 0.3 for an early metal's d and 0.7 for a metal's p."}, "notes": ["Our DFT code projects the states on free atoms' orbitals, made orthogonal by Löwdin's method, and our own script averages over energy, so counts and shares are approximate.", "A shell's centre is the mean energy of the middle 80% of its filled states, over all its element's atoms, and its marks are the means around their 10% and 90% points. Its count includes its share of the bonds, so a formally empty shell has one too.", "Energies are from the Fermi level, and states are counted down to −12 eV, or −17 for Hf 5d, Sn 5s and Sn 5p. A shell may have gaps between its marks, so its centre is a mean and needn't be a level. Weight in a distant band can pull a mark far out, and the centre too.", "Densities of states are of both spins, and are converged to about 5%, except beside narrow peaks and in dips. Those at the Fermi level are averaged over about 0.1 eV, so beside a steep edge they take in its tail.", "The rest of the states lies in shells that aren't named, such as most elements' outer s, or in no orbital, as between the atoms. Most metals' empty p shells aren't projected on, so their neighbours' counts and shares take in part of that weight.", "These states are calculated without spin–orbit coupling, which would split Hf 5d and Sn 5p."], "structure": {"cell": {"a": 6.652, "c": 3.969}, "sites": [["Hf", "4g", 0.165, 0.665, 0], ["Cu", "4h", 0.3734, 0.8734, 0.5], ["Sn", "2b", 0, 0, 0.5]], "relaxed_in": "r²SCAN", "starting_structure": "a calculated one from the Alexandria database"}, "values": {"filled_shells": {"Hf 5d": {"electrons_per_atom": 3.1, "centre_eV": -2.41, "lower_mark_eV": -5.7, "upper_mark_eV": -0.5}, "Cu 3d": {"electrons_per_atom": 9.6, "centre_eV": -3.87, "lower_mark_eV": -4.7, "upper_mark_eV": -2.7}, "Sn 5s": {"electrons_per_atom": 1.3, "centre_eV": -8.59, "lower_mark_eV": -10.0, "upper_mark_eV": -3.9}, "Sn 5p": {"electrons_per_atom": 3.3, "centre_eV": -3.56, "lower_mark_eV": -6.3, "upper_mark_eV": -1.1}}, "states_at_the_fermi_level_per_eV_per_atom": 0.3, "mean_states_per_eV_per_atom_in_ranges_from_the_fermi_level": {"−1.5 to 0 eV": 0.62, "−0.3 to 0 eV": 0.27, "0 to 0.3 eV": 0.47, "0 to 1.5 eV": 0.61}, "shares_at_the_fermi_level_percent": {"Hf 5d": 72, "Cu 3d": 12, "Sn 5p": 5, "Sn 5s": 1, "the rest": 11}, "states_at_the_fermi_level_per_eV_per_atom_of_its_element": {"Hf 5d": 0.55, "Cu 3d": 0.088, "Sn 5s": 0.009, "Sn 5p": 0.07}}, "ground_state": {"method": "r²SCAN", "program": "our DFT code", "energy_above_hull_meV_per_atom": 0, "magnetic_order": "none"}, "notes_on_the_results": {"notes": ["Within 1.5 eV of the Fermi level the density of states, per eV and atom and averaged over about 0.1 eV, is highest (0.98) at −0.95 eV. It stays above half of that from −2.18 to −0.63 eV, which reaches beyond those 1.5 eV. Within 1.5 eV of the Fermi level it is lowest (0.25) at −0.05 eV."]}, "run_times": {"this_property": ["Our DFT code, r²SCAN single point with density of states (10 atoms, 324 k-points, 1,700-point k-mesh for the density of states): 27 s on 16 vCPUs (AMD EPYC)."]}}